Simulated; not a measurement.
{"formula": "Ba2AgZn4Ga3", "space_group": "P-4m2", "property": "electric field gradients and quadrupole couplings", "method": {"name": "r²SCAN", "program": "dft", "known_error": "In our tests on 74 crystals, 83 quadrupole couplings of various elements lay typically 10% from the measured ones, and within 25% four times in five, though small ones can be far off."}, "notes": ["The gradients are for atoms at rest. Vzz is the tensor's principal value of largest size. A coupling is the size of eQVzz/h, for the isotope's tabulated quadrupole moment Q (Stone, IAEA, INDC(NDS)-0833, 2021). A site's number counts its element's sites in the structure's order.", "At Ba, Ag, Zn1, Zn2 and Zn3, a coarser mesh of k-points may change the gradient by up to a quarter, or by 0.04 × 10²¹ V/m² where it is small."], "structure": {"cell": {"a": 4.582, "c": 10.577}, "sites": [["Ba", "2g", 0, 0.5, 0.2527], ["Ag", "1a", 0, 0, 0], ["Zn", "1c", 0.5, 0.5, 0.5], ["Zn", "1d", 0, 0, 0.5], ["Zn", "2g", 0, 0.5, 0.8751], ["Ga", "1b", 0.5, 0.5, 0], ["Ga", "2g", 0, 0.5, 0.6257]], "relaxed_in": "r²SCAN", "starting_structure": "a calculated one from the Alexandria database"}, "values": {"sites": {"Ba": {"Vzz_1e21_V_per_m2": -3.74, "asymmetry": 0.13, "isotope": "137Ba", "quadrupole_coupling_size_MHz": 21.4, "highest_NQR_line_MHz": 10.7}, "Ag": {"Vzz_1e21_V_per_m2": 11.4, "asymmetry": 0.0}, "Zn1": {"Vzz_1e21_V_per_m2": -1.36, "asymmetry": 0.0, "isotope": "67Zn", "quadrupole_coupling_size_MHz": 4.0, "highest_NQR_line_MHz": 1.2}, "Zn2": {"Vzz_1e21_V_per_m2": -1.16, "asymmetry": 0.0, "isotope": "67Zn", "quadrupole_coupling_size_MHz": 3.42, "highest_NQR_line_MHz": 1.03}, "Zn3": {"Vzz_1e21_V_per_m2": 3.66, "asymmetry": 0.28, "isotope": "67Zn", "quadrupole_coupling_size_MHz": 10.8, "highest_NQR_line_MHz": 3.19}, "Ga1": {"Vzz_1e21_V_per_m2": -2.66, "asymmetry": 0.0, "Vzz_axis": "along c", "isotope": "69Ga", "quadrupole_coupling_size_MHz": 11.0, "highest_NQR_line_MHz": 5.51}, "Ga2": {"Vzz_1e21_V_per_m2": 1.79, "asymmetry": 0.35, "Vzz_axis": "along c (towards a neighbouring Zn)", "isotope": "69Ga", "quadrupole_coupling_size_MHz": 7.41, "highest_NQR_line_MHz": 3.78}}}, "ground_state": {"method": "r²SCAN", "program": "dft", "energy_above_hull_meV_per_atom": 41, "magnetic_order": "none"}, "notes_on_the_results": {"notes": ["By Löwdin's projections, Ga1's p orbital along the axis of Vzz holds 0.93 electrons, and the two across it 0.97 each on average; Ga2's p orbital along the axis of Vzz holds 0.95 electrons, and the two across it 0.97 each on average. These counts move charge from anions to cations, so they compare only between sites with like neighbours, and to about 0.03 electron. In our tests an imbalance of under 0.2 electron followed the gradient poorly."]}, "run_times": {"this_property": ["r²SCAN single point with electric field gradients (10 atoms, 1,800 k-points): 35 s on 16 vCPUs (AMD EPYC).", "r²SCAN single point with electric field gradients (10 atoms, 784 k-points): 62 s on 4 vCPUs (AMD EPYC).", "r²SCAN single point (10 atoms, 384 k-points): 43 s on 4 vCPUs (AMD EPYC).", "Together these used 16 vCPU-minutes."]}}